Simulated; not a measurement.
{"formula": "LuAgP2S6", "space_group": "P-31c", "property": "one free layer's structure and bands, and the energy to peel it off the crystal", "method": {"name": "r²SCAN+rVV10, with HSE06 for the gap that is marked so", "program": "dft", "known_error": "In our tests its exfoliation energies lay within the wide scatter of measurements for three crystals and 35% under the one measurement for a fourth, the gaps of 11 monolayers were on average a fifth narrower than tunnelling spectra give on a substrate (which itself narrows them), and the ionisation energies of three dichalcogenides were within 0.15 eV of the usual values on a substrate, so that with the narrow gaps their affinities came out 0.4 to 0.6 eV too large, while wide-gap BN's ionisation energy was 1.5 eV too small. Those tests were all without HSE06."}, "notes": ["The layer's values leave out spin–orbit coupling.", "The shortest contact between the crystal's layers is S–S.", "The layer was relaxed with about 14 Å of vacuum between its images, keeping its symmetry, and wasn't tested for distortions or unstable vibrations. Its cell is converged to about 0.3% by its stress, with any steps made between relaxations in fixed cells.", "The space group and the ground state are the bulk crystal's, as are the sizes of the errors in the later notes, though their warnings about the method hold for the layer too.", "The remaining notes are on the crystal's structure and ground state.", "r²SCAN+rVV10 puts Cu's and Ag's filled d levels too high, so such a compound's gap is typically 0.6 to 1.1 eV too narrow, and can close."], "caution": "Some of these results are doubtful; see the notes after them.", "structure": {"free_layer": {"layer_group_in_its_standard_setting": "p312", "cell": {"a": 6.246, "b": 6.246, "gamma": 120.0}, "columns": ["element", "x", "y", "height_Å"], "atoms": [["Ag", 0.0, 0.0, 0.0], ["Lu", 0.3333, 0.6667, 0.0], ["P", 0.6667, 0.3333, -1.114], ["P", 0.6667, 0.3333, 1.114], ["S", 0.363, 0.348, -1.691], ["S", 0.652, 0.015, -1.691], ["S", 0.985, 0.637, -1.691], ["S", 0.363, 0.015, 1.691], ["S", 0.652, 0.637, 1.691], ["S", 0.985, 0.348, 1.691]], "relaxed_in": "r²SCAN+rVV10"}, "bulk_crystal": {"cell": {"a": 6.246, "c": 12.963}, "sites": [["Ag", "2c", "1/3", "2/3", 0.25], ["Lu", "2a", 0, 0, 0.25], ["P", "4f", "1/3", "2/3", 0.664], ["S", "12i", 0.0294, 0.348, 0.6197]], "relaxed_in": "r²SCAN+rVV10", "starting_structure": "a guess, made by putting other elements into another crystal's structure, and relaxing or resizing it with learned potentials"}}, "values": {"exfoliation_energy_meV_per_Å2": 15.9, "exfoliation_energy_meV_per_atom": 54, "layer_band_gap_eV": 2.65, "layer_gap_is_direct": true, "layer_valence_top_at": "K", "layer_conduction_bottom_at": "K", "layer_band_gap_hse06_eV": 3.4, "layer_ionisation_energy_eV": 6.45, "layer_electron_affinity_eV": 3.79, "layer_magnetic_order": "none", "layer_thickness_between_outermost_nuclei_Å": 3.38, "layer_strain_when_freed_percent": 0.0, "layer_spacing_in_the_crystal_Å": 6.48, "shortest_contact_between_layers_Å": 3.74}, "ground_state": {"method": "r²SCAN+rVV10", "program": "dft", "energy_above_hull_meV_per_atom": 0, "magnetic_order": "none"}, "notes_on_the_results": {"notes": ["Where the edges lie is less sure than the gap, since other valleys may come close.", "In HSE06, by the DFT code, at the same positions and without spin–orbit coupling, the layer's gap is 3.40 eV, direct or nearly so. The crystal's gap in HSE06 is 3.29 eV."]}, "run_times": {"this_property": ["r²SCAN+rVV10 single point, 8 runs: from 13 s (10 atoms, 16 k-points, cell with vacuum) to 60 s (20 atoms, 48 k-points) on 4 vCPUs (Intel Xeon), summing to 4.5 min.", "r²SCAN+rVV10 single point, 3 runs (20 atoms, 48 k-points): 11 to 37 s each on 16 vCPUs (Intel Xeon), summing to 71 s.", "r²SCAN+rVV10 relaxation in a fixed cell (10 atoms, 16 k-points, cell with vacuum, 4 steps): 17 s on 4 vCPUs (Intel Xeon).", "r²SCAN+rVV10 single point with band energies, 2 runs (10 atoms, 16 k-points, cell with vacuum): 28 s (bands at 14 k-points) and 42 s (bands at 18 k-points) on 4 vCPUs (Intel Xeon).", "HSE06 single point with band energies (10 atoms, 32 k-points, bands at 2 k-points, cell with vacuum): 36 s on 32 vCPUs (Intel Xeon).", "HSE06 single point with band energies (20 atoms, 32 k-points, bands at 3 k-points): 32 s on 16 vCPUs (AMD EPYC).", "Together these used 70 vCPU-minutes."]}}